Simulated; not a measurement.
{"formula": "CuN4H12I4", "space_group": "C2/m", "property": "dielectric response", "method": {"name": "r²SCAN+rVV10 finite displacements for the vibrations and the Born charges, by forces and Berry phases, and HSE06 perturbation theory for the electronic permittivity, at 0 K, in its magnetic order", "program": "dft", "known_error": "In our tests of this method on magnetic insulators in which HSE06 gave a value, most of them with a U, the electronic permittivity was typically 5% from the measured one (12 crystals, whose mean errors reached 10%), and the static one typically 7% (15, many measured at room temperature, whose mean errors reached 21%), but no tested crystal was molecular or hydrogen-bonded."}, "notes": ["Perturbation theory here doesn't take r²SCAN with spin, so the electronic permittivity is HSE06's, on the same structure.", "Harmonic stretches of bonds to H lie several per cent above the real ones.", "The indices and the reflectance, at normal incidence, hold well below the gap and above the vibrations, and the polarisability is by Clausius and Mossotti's relation. A single permittivity is a mean over directions, and the single index and the reflectance follow from the mean electronic permittivity. The principal indices are listed lowest first, and the birefringence is their spread.", "Tensors have x along a and y in the plane of a and b, and a Born tensor is that of the atom at its site's listed position, with a row for each direction of the field. An element's sites are numbered in the structure's order.", "The listed frequencies are harmonic, at Γ and transverse, with each degenerate set given once. Stability away from Γ wasn't calculated.", "The values leave out spin–orbit coupling.", "The remaining notes are on the crystal's structure and ground state.", "r²SCAN binds monovalent Cu in halides too weakly against divalent Cu and the metal, by 0.3 to 0.5 eV for each Cu atom in our tests against measurement. So it makes the real CuCl, CuBr and CuI unstable, and halides with less Cu too stable.", "Without a U, the gap in r²SCAN+rVV10 of a compound with moments on an open d shell can be several times too narrow.", "With spin–orbit coupling a gap in r²SCAN+rVV10 is usually too narrow, so it needn't be nearer the real one than the gap without.", "r²SCAN+rVV10 can choose the wrong magnetic order, or give one to a crystal that really has none."], "caution": "Some of these results are doubtful; see the notes after them.", "values": {"static_permittivity": null, "electronic_permittivity": 4.43, "ionic_permittivity": null, "refractive_index": 2.1, "principal_refractive_indices": [1.719, 1.736, 2.703], "birefringence": 0.985, "reflectance_below_the_gap": 0.126, "electronic_polarisability_Å3_per_formula_unit": 39.9, "static_permittivity_tensor": null, "electronic_permittivity_tensor": [[3.59, 0, 1.54], [0, 3.01, 0], [1.54, 0, 6.67]], "born_charges_e": [{"site": "Cu", "mean": 1.67, "tensor": [[2.09, 0, -0.19], [0, 1.49, 0], [0.68, 0, 1.42]]}, {"site": "N", "mean": -0.83, "tensor": [[-0.77, 0.03, 0.03], [-0.06, -0.85, -0.12], [0, 0.06, -0.86]]}, {"site": "H1", "mean": 0.34, "tensor": [[0.37, -0.07, 0.02], [-0.19, 0.48, 0.01], [-0.12, 0.16, 0.17]]}, {"site": "H2", "mean": 0.44, "tensor": [[0.19, -0.08, 0.08], [0, 0.24, -0.15], [-0.08, -0.47, 0.89]]}, {"site": "H3", "mean": 0.28, "tensor": [[0.29, -0.1, -0.14], [0.11, 0.46, 0], [-0.06, -0.21, 0.1]]}, {"site": "I1", "mean": -1.86, "tensor": [[-1.26, 0, -0.95], [0, -0.88, 0], [-0.85, 0, -3.43]]}, {"site": "I2", "mean": 0.56, "tensor": [[0.04, 0, 1.04], [0, -0.5, 0], [1.02, 0, 2.14]]}], "infrared_active_frequencies_cm-1": [32, 48, 48, 70, 83, 83, 113, 146, 146, 180, 234, 247, 423, 430, 594, 680, 686, 700, 1260, 1270, 1615, 1630, 1636, 1644, 3356, 3359, 3444, 3450, 3471, 3473], "permittivity_that_each_adds": null, "other_optical_frequencies_cm-1": [43, 56, 64, 65, 80, 106, 129, 139, 139, 149, 155, 280, 296, 420, 592, 606, 613, 749, 1258, 1295, 1615, 1627, 1632, 1654, 3354, 3366, 3445, 3449, 3472, 3473], "highest_polar_longitudinal_frequency_cm-1": 3483}, "structure": {"cell": {"a": 11.81, "b": 8.773, "c": 6.522, "beta": 111.86}, "sites": [["Cu", "2a", 0, 0, 0], ["N", "8j", 0.093, 0.1657, 0.2115], ["H", "8j", 0.036, 0.2513, 0.2187], ["H", "8j", 0.1358, 0.1285, 0.3701], ["H", "8j", 0.1584, 0.2149, 0.166], ["I", "4i", 0.1992, 0, 0.7814], ["I", "4i", 0.4077, 0, 0.2825]], "relaxed_in": "r²SCAN+rVV10", "starting_structure": "a calculated one from the Materials Project"}, "ground_state": {"method": "r²SCAN+rVV10", "program": "dft", "energy_above_hull_meV_per_atom": 53, "magnetic_order": "ferromagnetic", "kind_of_order_is_decided_in_this_method": false}, "notes_on_the_results": {"notes": ["The static permittivity is too unsure to count as a result. It rests on a polar vibration so soft, at 32 cm⁻¹, that a small error in the forces would change it by more than a fifth. As calculated, the static permittivity would be 4.74 along b, and from 4.51 to 43.3 in the plane of a and c, with a mean of 17.5. The polar vibrations' mean frequency, weighted by what each adds and taken over inverse squares, is only roughly 36 cm⁻¹.", "The lowest optical vibration's kinetic energy is 79% I, and the highest one's 92% H.", "The structure's symmetry forbids piezoelectricity.", "For comparison, the crystal was relaxed again and calculated wholly in PBEsol, with a U of 7 eV on Cu, without dispersion forces. Its volume there is 0.1% smaller. Its gap on the k-mesh is then 1.43 eV. That gives a mean electronic permittivity of 4.95 and a static one of 12.3, with the lowest vibration at 37 cm⁻¹. That relaxation, and any run in PBEsol with phonons or Berry phases, count in this record's times, but not in its values.", "The remaining notes are on the crystal's structure and ground state.", "The magnetic order is undecided, since the lowest states are too close to rank with confidence.", "The gap depends on the order: in r²SCAN+rVV10 and on the same k-points, another state, with opposed spins and no net moment, has a gap that is 0.06 eV wider."]}, "run_times": {"this_property": ["r²SCAN+rVV10 finite-difference Γ-point phonons with their ground state (21 atoms, 48 k-points, spin-polarised): 10 min on 16 vCPUs (Intel Xeon).", "r²SCAN+rVV10 single point with Berry-phase polarisation, 35 runs (21 atoms, 80 k-points, spin-polarised): 7 to 46 s each on 16 vCPUs, summing to 14 min.", "HSE06 single point (21 atoms, 18 k-points, spin-polarised): 60 s on 16 vCPUs (Intel Xeon).", "HSE06 DFPT permittivity and Born charges with their ground state (21 atoms, 18 k-points, further k-points of its own for the field's response, spin-polarised): 57 min on 32 vCPUs (Intel Xeon).", "PBEsol+U single point, 4 runs (21 atoms, spin-polarised): from 7 s (24 k-points, light settings) to 11 s (30 k-points) on 4 vCPUs (AMD EPYC), summing to 36 s.", "PBEsol+U search for the lowest filling of the orbitals, 2 runs (21 atoms, 12 k-points, spin-polarised, light settings): 7 to 8 s each on 4 vCPUs (AMD EPYC).", "PBEsol+U relaxation, 2 runs (21 atoms, spin-polarised): 16 s (120 k-points, 2 steps) and 23 s (30 k-points, 13 steps) on 16 vCPUs (AMD EPYC).", "PBEsol+U single point with band energies, 3 runs (21 atoms, 120 k-points, spin-polarised): from 13 s (bands at 15 k-points) to 24 s (bands at 90 k-points) on 16 vCPUs (AMD EPYC), summing to 51 s.", "PBEsol+U DFPT Γ-point phonons, permittivity and Born charges with their ground state (21 atoms, 48 k-points, further k-points of its own for the field's response, spin-polarised): 3.4 min on 16 vCPUs (Intel Xeon).", "PBEsol+U DFPT Γ-point phonons with their ground state (21 atoms, 192 k-points, spin-polarised): 3.7 min on 16 vCPUs (Intel Xeon).", "Together these used 39 vCPU-hours."]}}